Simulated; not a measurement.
{"formula": "ZnP2O6", "space_group": "C2/c", "property": "elastic stiffness", "method": {"name": "r²SCAN, from the stresses under strains of about 1% with the atoms relaxed, at 0 K", "program": "dft", "known_error": "In our tests of r²SCAN on semiconductors and insulators without moments, the bulk modulus was typically 6% from the measured one (167 crystals), and the shear modulus 4%, mostly too high (57)."}, "notes": ["The constants are the independent ones, in Voigt's notation, with x along a and y in the plane of a and b.", "The first three moduli are a polycrystal's, as Hill's means of Reuss's and Voigt's bounds, and they give the sound speeds and the Debye temperature. The hydrostatic bulk modulus is a single crystal's, in the limit of zero pressure. The minimum conductivity is Cahill's estimate of what vibrations alone would carry in the same solid fully disordered, at high temperature, and isn't the crystal's.", "An elastically stable crystal can still have unstable vibrations.", "The remaining notes are on the crystal's structure and ground state.", "The gap in r²SCAN is typically 20 to 30% too narrow, by our tests."], "caution": "The crystal's structure or ground state is in some doubt; see the notes after the results.", "structure": {"cell": {"a": 9.752, "b": 8.875, "c": 4.982, "beta": 108.44}, "sites": [["Zn", "4e", 0, 0.1171, 0.25], ["P", "8f", 0.2132, 0.4102, 0.2411], ["O", "8f", 0.1496, 0.2571, 0.1912], ["O", "8f", 0.125, 0.0733, 0.6577], ["O", "8f", 0.148, 0.494, 0.4585]], "relaxed_in": "r²SCAN", "starting_structure": "a calculated one from the Alexandria database"}, "values": {"bulk_modulus_GPa": 86.5, "shear_modulus_GPa": 45.4, "young_modulus_GPa": 116, "poisson_ratio": 0.28, "elastically_stable": true, "elastic_constants_GPa": {"C11": 143, "C12": 49.4, "C13": 53.9, "C22": 120, "C23": 58.6, "C33": 214, "C44": 54.8, "C55": 48.8, "C66": 34.1, "C15": 13.1, "C25": 1.1, "C35": -30.7, "C46": -9.2}, "density_g_per_cm3": 3.63, "hydrostatic_bulk_modulus_GPa": 84.0, "bulk_modulus_bounds_GPa": [84.0, 89.0], "shear_modulus_bounds_GPa": [42.2, 48.6], "universal_anisotropy_index": 0.81, "bulk_over_shear_modulus": 1.91, "young_moduli_along_x_y_z_GPa": [111, 94.7, 153], "linear_compressibilities_along_x_y_z_per_TPa": [4.29, 5.53, 2.08], "longitudinal_sound_speed_km_per_s": 6.37, "transverse_sound_speed_km_per_s": 3.54, "mean_sound_speed_km_per_s": 3.94, "debye_temperature_K": 522, "minimum_lattice_thermal_conductivity_W_per_m_K": 1.5}, "measured": ["Measured on Zn(PO3)2 (amorphous): density 2.88 g/cm³ (melt-quenched glass)."], "ground_state": {"method": "r²SCAN", "program": "dft", "energy_above_hull_meV_per_atom": 0, "magnetic_order": "none"}, "notes_on_the_results": {"notes": ["The remaining notes are on the crystal's structure and ground state.", "The crystal's relaxation moved far from the starting structure."]}, "run_times": {"this_property": ["r²SCAN relaxation in a fixed cell for the elastic constants, 9 runs (18 atoms, 90 k-points): from 7 s (1 step) to 21 s (7 steps) on 16 vCPUs (AMD EPYC), summing to 2.1 min."]}}